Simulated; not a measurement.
{"formula": "Rb2CaZn2O4", "space_group": "C2/m", "property": "band gap", "method": {"name": "HSE06, without phonons or spin–orbit coupling, but for the values that name the coupling", "program": "dft", "known_error": "In our tests on 31 oxides and halides of Zn, Cd, Ga, In, Ge, Sn or Sb, HSE06's gap was nearly always narrower than the measured one, by 0.55 eV on average."}, "notes": ["Coordinates of k are in the reciprocal axes of the conventional cell."], "structure": {"cell": {"a": 13.419, "b": 3.479, "c": 6.605, "beta": 108.72}, "sites": [["Rb", "4i", 0.1261, 0, 0.5274], ["Ca", "2a", 0, 0, 0], ["Zn", "4i", 0.3293, 0, 0.0259], ["O", "4i", 0.2033, 0, 0.1392], ["O", "4i", 0.4705, 0, 0.2124]], "relaxed_in": "r²SCAN", "starting_structure": "a calculated one from the Alexandria database"}, "values": {"band_gap_eV": 3.59, "gap_type": "direct", "valence_top_at": "Γ", "conduction_bottom_at": "Γ", "least_direct_gap_eV": 3.59, "band_gap_with_spin_orbit_eV": 3.58}, "ground_state": {"method": "r²SCAN", "program": "dft", "energy_above_hull_meV_per_atom": 33, "band_gap_eV": 2.55, "magnetic_order": "none"}, "notes_on_the_results": {"notes": ["The valence bands are as high at a point near k = (0, 0.12, 0), to within 0.01 eV.", "The gap with spin–orbit coupling is HSE06's, less the 0.01 eV that the coupling takes from the gap in r²SCAN on this structure."]}, "run_times": {"this_property": ["HSE06 single point with band energies (9 atoms, 80 k-points, bands at 4 k-points): 19 s on 16 vCPUs (Intel Xeon).", "r²SCAN+SOC single point with band energies (9 atoms, 80 k-points, with a search for the band edges over many further k-points): 19 s on 16 vCPUs (Intel Xeon).", "Together these used 10 vCPU-minutes.", "Of these, the runs added for a study of the band edges with spin–orbit coupling (methods run: r²SCAN+SOC) used 5.1 vCPU-minutes.", "A calculation may also rest on runs that weren't added for it."]}}